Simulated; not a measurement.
{"formula": "Ta2Nb2Tc", "space_group": "I4/mmm", "property": "optical response and colour of a metal", "method": {"name": "r²SCAN", "program": "dft", "known_error": "In our tests on 21 metals, its reflectance near 633 nm missed the measured one by 4 percentage points in the median, but by 19 to 28 in copper, TiN and AuAl₂, and in an earlier test by 38 in VN."}, "notes": ["The spectrum is that of independent particles, without local fields or spin–orbit coupling. The free electrons' damping isn't calculated, but taken as 0.1 eV. The transitions between bands are smeared by 0.1 eV, and their lifetimes, which would smooth peaks and dips, are left out.", "A reflectance is a flat surface's at normal incidence, and the colour is that of its mirror reflection in daylight. They and ε are means over polarisations. The film is free-standing and has that mean ε, and the sunlight is AM1.5G. The sphere is far smaller than the wavelength, and a value for a range is a mean over photon energy.", "The lowest plasmon is taken as the first energy at which ε₁ rises through zero with an ε₂ under 2, or under 5 if that zero is sharp. The strongest peak of energy loss can lie far higher. Over 8 eV ε₁ often grazes zero, so the plasmon can be many eV wide, and another zero could have counted. Its energy hasn't been tested against measurement."], "structure": {"cell": {"a": 3.221, "c": 16.485}, "sites": [["Ta", "4e", 0, 0, 0.4053], ["Nb", "4e", 0, 0, 0.2004], ["Tc", "2a", 0, 0, 0]], "relaxed_in": "r²SCAN", "starting_structure": "a calculated one from the Alexandria database"}, "values": {"unscreened_plasma_energy_of_free_electrons_eV": 6.68, "least_unscreened_plasma_energy_over_polarisations_eV": 5.29, "polarisation_of_plasmon_and_onset": "across c", "lowest_plasmon_eV": 14.62, "interband_onset_eV": null, "reflectance_percent": {"450 nm": 56, "550 nm": 55, "633 nm": 57, "650 nm": 58}, "permittivity_at_633_nm": {"ε1": 0.06, "ε2": 25}, "interband_ε2": {"0.5 eV": 71, "0.75 eV": 49, "1 eV": 28, "1.25 eV": 21, "1.5 eV": 26, "2 eV": 24, "3 eV": 22, "5 eV": 19}, "colour_CIELAB": {"L*": 79, "a*": 2, "b*": 0, "C*": 2}, "sunlight_absorbed_by_an_opaque_piece_percent": 36, "daylight_through_a_10_nm_film_percent": 18, "width_of_hyperbolic_range_eV": 0.0, "absorption_of_a_small_sphere_in_water_um2_per_um3": {"400 to 700 nm": 11, "700 to 1350 nm": 4.8}, "mean_interband_ε2_from_800_to_2500_nm": 35}, "ground_state": {"method": "r²SCAN", "program": "dft", "energy_above_hull_meV_per_atom": 16, "magnetic_order": "none"}, "notes_on_the_results": {"notes": ["The free electrons' plasma energy is 6.68 eV (7.3 across c and 5.3 along c). The plasmon is given for light polarised across c, where the crystal conducts best. That polarisation's ε₁ first rises through zero at 1.82 eV, but with an ε₂ of 24 that is too damped to count as a plasmon. The lowest zero that is sharp, or has little loss, is the plasmon at 14.62 eV.", "For light polarised across c, the ε₂ of the transitions between bands is already over 1 at 0.3 eV, the lowest energy that is looked at, so no onset is given. A clear window, in which it stays under 1 just above the plasmon, is looked for only where the plasmon lies under 5 eV.", "At 633 nm, by axis, ε is 0.67 + 24i across c and −1.2 + 27i along c. Depending on the polarisation, it reflects 56% across c and 59% along c, a contrast of 3 points.", "The absorption of a small sphere of it in water has no strong, clear peak between 0.5 and 5 eV, but rises to 28 μm² per μm³ by 5 eV. The sphere's plasmon needs ε₁ near −3.5 and a small ε₂.", "From 3.69 eV to 4.87 eV, ε₁ is negative for one polarisation and positive for another, and that is the widest of several such stretches. But to count as hyperbolic it has to be larger in size than ε₂ in both, and no such range is 0.05 eV wide. Within that stretch it comes nearest at 4.70 eV, where ε is 1.0 + 16i across c and −1.3 + 21i along c."]}, "run_times": {"this_property": ["r²SCAN single point with independent-particle optics (5 atoms, 675 k-points, 86 bands, k·p interpolation between the k-points): 31 s on 4 vCPUs (AMD EPYC)."]}}